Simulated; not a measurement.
{"formula": "Tl3PuBr8", "space_group": "C222", "property": "magnetic ground state among collinear orders", "method": {"name": "r²SCAN+rVV10", "program": "dft", "known_error": "On compounds of Ce, Yb and the actinides in our tests, it told rightly whether a magnet has a net moment or is an antiferromagnet in 29 of 41, and gave moments to 30 of 43 that have no magnetic order."}, "notes": ["The moments are spins alone, and a site's is that within a sphere whose radius is about 0.4 of its atom's shortest bond.", "A label such as Br2 counts that element's sites, in the structure's order.", "The values with spin–orbit coupling rest on a further run, with no atom moved and the spins started along c. All the others leave it out. A small change in an actinide's spin doesn't show that the coupling matters little.", "The polarisation is averaged over about 0.1 eV.", "A partly filled 5f shell has several states in r²SCAN, and a calculation can end in one that is up to 0.1 eV per atom above the lowest, with another gap and another ranking of the magnetic orders.", "The moments on plutonium are the spins alone, without the orbital moment, which opposes the spin and is usually as large or larger. The real moments on plutonium, and their order, may be quite different, or they may vanish. With five 5f electrons plutonium's real moment is about 1 μB at most, and with six it is zero, so a larger spin here doesn't mean a larger real moment.", "r²SCAN+rVV10 can give a metal moments that are too large, or that the real one lacks, and can choose the wrong order."], "caution": "Some of these results are doubtful; see the notes after them.", "values": {"magnetic_order": "ferromagnetic", "kind_of_order_is_decided_in_this_method": false, "net_moment_μB_per_formula_unit": 4.01, "magnetisation_T": 0.11, "site_moments_μB": {"Pu": 4.13, "Br2": -0.05, "Br3": -0.04}, "spin_polarisation_at_fermi_level_percent": 37, "with_spin_orbit": {"sizes_of_spin_moments_μB": {"Pu": 3.89}, "net_spin_moment_μB_per_formula_unit": 3.92}, "without_it_on_the_same_k_points": {"sizes_of_spin_moments_μB": {"Pu": 4.15}, "net_spin_moment_μB_per_formula_unit": 4.12}, "list_of_orders": [{"order": "spins opposed in all of the Pu–Pu pairs at 7.21 Å and none at 9.09 Å", "energy_meV_per_magnetic_atom": -29}, {"order": "spins opposed in half of the Pu–Pu pairs at 7.21 Å and all at 9.09 Å", "energy_meV_per_magnetic_atom": -29}, {"order": "parallel spins", "energy_meV_per_magnetic_atom": 0}, {"order": "spins opposed in none of the Pu–Pu pairs at 7.21 Å and all at 9.09 Å", "energy_meV_per_magnetic_atom": 0.1}]}, "structure": {"cell": {"a": 7.998, "b": 12.001, "c": 9.094}, "sites": [["Tl", "2a", 0, 0, 0], ["Tl", "4k", 0.25, 0.25, 0.7727], ["Pu", "2d", 0, 0, 0.5], ["Br", "4g", 0, 0.2752, 0], ["Br", "4h", 0, 0.2321, 0.5], ["Br", "8l", 0.2495, -0.0075, 0.7112]], "relaxed_in": "r²SCAN+rVV10", "starting_structure": "a calculated one from the Alexandria database"}, "ground_state": {"method": "r²SCAN+rVV10", "program": "dft", "energy_above_hull_meV_per_atom": 99}, "notes_on_the_results": {"notes": ["By their coarse meshes of k-points, the list's energies can be several meV off.", "The magnetic order is undecided, since the lowest states are too close to rank with confidence. One of them has opposed spins and no net moment, and the values are for another.", "This is the lowest state found from ten collinear starts. The list's distances and energies, per Pu, are from rougher runs with fewer k-points, on the structure relaxed from parallel spins. With the two compared states relaxed and with the full k-points, the best other state lies 0.2 meV per Pu higher. The list leaves out further states, from +0.5 up.", "The rougher runs and the final ones disagree by far more than their k-points explain, so they probably reached different fillings of the orbitals. So the differences from parallel spins in the list aren't couplings of the spins, and the order is in doubt.", "r²SCAN puts the filled 5f levels of plutonium too high and the empty ones too low, which can close a gap, and then makes its magnetic order and spin polarisation unreliable. Such salts are usually insulators, so the real crystal may well have a gap.", "Spin–orbit coupling takes the ground state's density of states at the Fermi level from 0.46 to 0.36 per eV per atom."]}}